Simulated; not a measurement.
{"formula": "PbTaSe2", "space_group": "P-6m2", "property": "sound speeds, the Debye temperature, and rough estimates of the thermal conductivity", "method": {"name": "Christoffel's equation for sound, starting from the crystal as relaxed in AM05", "program": "VASP 6.6.1", "run_in": "AM05", "by_quantity": ["Debye temperature, longitudinal speed of sound, transverse speed of sound: AM05, from the elastic constants"], "in_general": "The elastic constants, from strained cells in the ground state's own method, give the speeds and the Debye temperature. Cahill's model gives the conductivity of a glass, and Slack's formula a rough one for the crystal, with no scattering calculated and the anharmonicity guessed from Poisson's ratio. In our test on 51 measured crystals, with r²SCAN's elastic constants, Slack's was typically off by a factor of 2.6, either way. The ground state's own program gives the stresses. Our own scripts fit the elastic constants to them, and apply the published formulas."}, "values": {"longitudinal_sound_speed_of_a_polycrystal_in_km/s": 3.19, "shear_sound_speed_of_a_polycrystal_in_km/s": 1.57, "Debye_mean_of_the_sound_speeds_in_km/s": 1.59, "highest_sound_speed_in_any_direction_in_km/s": 4.02, "lowest_sound_speed_in_any_direction_in_km/s": 0.79, "acoustic_impedance_of_a_polycrystal_in_MRayl": 30.4, "Debye_temperature_from_the_elastic_constants_in_K": 164, "least_lattice_thermal_conductivity_at_300_K_by_Cahill's_model_in_W/(m_K)": 0.41, "lattice_thermal_conductivity_at_300_K_by_Slack's_formula_in_W/(m_K)": null}, "structure": {"cell": {"a": 3.426, "c": 9.358}, "sites": [["Pb", "1a", 0, 0, 0], ["Ta", "1d", "1/3", "2/3", 0.5], ["Se", "2g", 0, 0, 0.3238]], "relaxed_in": "AM05", "starting_structure": "a measured one from the Crystallography Open Database"}, "notes_on_the_results": {"notes": ["Sound, from the elastic constants by VASP's AM05: in a polycrystal 3.19 km/s lengthwise and 1.57 in shear, from a bulk modulus of 65.4 GPa, a shear modulus of 23.6 GPa and a density of 9.53 g/cm³. Its acoustic impedance is 30.4 MRayl.", "The three waves' speeds in km/s are 3.75, 2.23 and 0.79 along a; 4.02, 0.79 and 0.79 along c. Over all directions they range from 0.79 to 4.02.", "Debye temperature: 164 K, from a mean speed of 1.59 km/s, which is over the single crystal's directions and weights the slowest waves most.", "Cahill's model gives 0.41 W/(m K) at 300 K for the conductivity that its lattice would have as a glass, which is roughly the least that it could have.", "In AM05 it is a metal, whose electrons carry and scatter heat, so Slack's estimate is left out."]}, "run_times": {"this_calculation": ["The learned potential PET-OMat, finite-difference Hessian to precondition DFT's relaxation, 4 runs (4 atoms): 8 to 9 s each on 4 vCPUs (Intel Xeon), summing to 34 s.", "VASP, AM05 relaxation in a fixed cell for the elastic constants, 4 runs (4 atoms, 3,872 k-points): from 2.1 min (3 steps) to 32 min (4 steps) on 16 vCPUs, summing to 49 min.", "Together these used 13 vCPU-hours."]}}